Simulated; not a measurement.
{"formula": "C2H10As2N2O4", "space_group": "C2/c", "property": "large polarons", "method": {"name": "r²SCAN+rVV10, by Fröhlich's model and Feynman's solution of it, from the band masses, the Born charges and the vibrations at Γ, with the response to a field in r²SCAN", "program": "dft", "known_error": "In our tests on six simple semiconductors and halides, the electrons' coupling lay within 20% of the value that follows from measurements in five (listed by Devreese, arXiv:cond-mat/0004497) and was half of it in CuCl (whose measured phonon we took from memory), and holes, edges of d or f bands and compounds of Pb, Bi or Po weren't tested."}, "notes": ["Spin–orbit coupling is left out. Where an edge is made of the levels of As, other than s levels, it can change that carrier's mass severalfold, and the other values change with the mass.", "Masses are in electron masses, at the polar phonons' energy from each band edge, and α is the Fröhlich coupling. The model leaves out short-range forces, which can trap a carrier whatever its α.", "Here k is in the reciprocal vectors of the cell that is given.", "The remaining notes are on the crystal's structure and ground state.", "The gap in r²SCAN+rVV10 is typically 20 to 30% too narrow, by our tests."], "caution": "Some of these results are doubtful; see the notes after them.", "structure": {"cell": {"a": 17.807, "b": 4.656, "c": 12.819, "beta": 133.5}, "sites": [["C", "8f", 0.0412, 0.0017, 0.2473], ["H", "8f", 0.034, 0.1871, 0.6904], ["H", "8f", 0.0343, 0.193, 0.1918], ["H", "8f", 0.1514, 0.1834, 0.451], ["H", "8f", 0.1517, 0.1881, 0.9489], ["H", "8f", 0.2048, 0.0024, 0.401], ["As", "8f", 0.1661, 0.4746, 0.1547], ["O", "8f", 0.1612, 0.4979, 0.5163], ["O", "8f", 0.2008, 0.0973, 0.1981], ["N", "8f", 0.1438, -0.0003, 0.3956]], "relaxed_in": "r²SCAN+rVV10", "starting_structure": "a measured one from the Crystallography Open Database"}, "values": {"electron_frohlich_coupling": 3.9, "electron_polaron_binding_meV": 252, "electron_polaron_mass_m_e": 4.4, "hole_frohlich_coupling": 4.42, "hole_polaron_binding_meV": 284, "hole_polaron_mass_m_e": null, "mean_longitudinal_polar_phonon_meV": 61}, "ground_state": {"method": "r²SCAN+rVV10", "program": "dft", "energy_above_hull_meV_per_atom": 93, "magnetic_order": "none"}, "notes_on_the_results": {"notes": ["ε∞ is 2.86 and ε₀ is 5.76, and 1/ε∞ − 1/ε₀, as a mean over directions, is 0.174. The longitudinal polar modes that screen most lie between 20 and 330 meV. One mean stands for them only roughly.", "Electrons, at Γ: the conductivity mass is 1.5, and α uses ⟨√m⟩² = 1.8. Summed over the polar modes, α is 3.90, and with a mean phonon of 61 meV the length √(ħ/2mω) is 5.8 Å. The polaron is bound by 252 meV, and its mass is 4.4. With the band's anisotropy, the coupling adds to the polaron's mass, to first order, as α = 4.50 would in a round band. By direction and band, the masses run from about 0.91 to 4.8 or more, so one mass stands for them only roughly. So heavy a carrier, with so short a length, may really be a small polaron, which this model doesn't describe.", "Holes, at the zone-boundary point k = (1, 0, 0): the conductivity mass is 2.2, and α uses ⟨√m⟩² = 2.3. Summed over the polar modes, α is 4.42, and with a mean phonon of 60 meV the length √(ħ/2mω) is 5.2 Å. The polaron is bound by 284 meV, and its mass is 7.9. With the band's anisotropy, the coupling adds to the polaron's mass, to first order, as α = 5.15 would in a round band. By direction and band, the masses run from about 1.3 to 10 or more, so one mass stands for them only roughly. So heavy a carrier, with so short a length, may really be a small polaron, which this model doesn't describe. The band is no ellipsoid, and by a rough estimate its warping could change the polaron's mass by over a fifth. So the polaron's mass counts as no value.", "Each band within 0.12 eV of an edge is calculated out to 0.4 Å⁻¹ from it, and interpolated smoothly between the calculated directions. The conductivity mass is from the carriers' mean squared speed in those bands, by Boltzmann's weights. Their kT is set to two fifths of the phonons' energy, so that a parabolic band's current would be carried at that energy.", "For the coupling and the range of masses, a band is taken as a parabola in each direction, which understates α and the polaron's mass where it flattens further out. Where it doesn't reach the phonons' energy, the parabola is fitted where it comes nearest to that, and is rough. In the coupling, a split-off band counts by its Boltzmann factor at 300 K, or is left out if it's over 0.04 eV away and flat in some direction. A polaron's mass is the conductivity mass times the factor that Feynman's whole solution gives for the ellipsoid that best fits its band.", "The lowest vibration at Γ, at 18 cm⁻¹, is too near zero to tell whether the crystal would distort."]}, "run_times": {"this_property": ["r²SCAN+rVV10 finite-difference Γ-point phonons with their ground state (40 atoms, 24 k-points): 9.2 min on 16 vCPUs (Intel Xeon).", "r²SCAN DFPT permittivity and Born charges with their ground state (40 atoms, 24 k-points, further k-points of its own for the field's response): 10 s on 16 vCPUs (AMD EPYC).", "r²SCAN+rVV10 single point with band energies, 4 runs (40 atoms, 24 k-points): from 4 s (bands at 11 k-points) to 34 s (bands at 105 k-points) on 16 vCPUs, summing to 51 s.", "Together these used 2.7 vCPU-hours."]}}